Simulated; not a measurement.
{"formula": "Sr2WO5", "space_group": "Cmcm", "property": "relaxed structure and formation energy", "method": {"name": "r²SCAN", "program": "dft", "known_error": "On oxides and halides in our tests, it missed measured formation enthalpies by 0.07 eV per atom and volumes by 1% on average. Its competing phases and elements may have used any of our builds. Put on one zero, their energies agreed within 0.13 meV per atom in nine of ten, but about one magnetic run in fifty ended in another state."}, "notes": ["A learned potential took the relaxation's first steps, and DFT finished it. No distortion of lower symmetry was looked for, except any that an order of spins or orbitals brings, so the crystal may be unstable against one.", "The values with spin–orbit coupling rest on a further run, with no atom moved. All the others leave it out.", "The hull is built from a list of measured and predicted phases of these elements, in the same method. Most of those were relaxed by a learned potential and then loosely by DFT, which in a few left the potential's cell as it was.", "In our tests the cohesive energies of 22 transition metals missed by 0.4 eV per atom on average, and a compound carries its elements' errors in proportion.", "A label such as O1 counts that element's sites, in the structure's order.", "The formation energy is relative to fcc Sr (ferromagnetic in r²SCAN, unlike the real metal; the moments lower that metal by about 8 meV per Sr atom), bcc W and O₂ molecules.", "In a wide-gap oxide of Ti, V, Nb, Ta, Mo or W, the gap in r²SCAN is typically 0 to 15% below the measured edge of absorption, by our tests."], "caution": "Some of these results are doubtful; see the notes after them.", "structure": {"cell": {"a": 3.971, "b": 12.324, "c": 10.93}, "sites": [["Sr", "8f", 0, 0.1408, 0.0697], ["W", "4c", 0, 0.8449, 0.25], ["O", "4c", 0, 0.3286, 0.25], ["O", "8f", 0, 0.0497, 0.6292], ["O", "8f", 0, 0.2647, 0.6194]], "relaxed_in": "r²SCAN", "before_relaxation": {"source": "a calculated one from the Alexandria database", "space_group": "Cmcm", "cell": {"a": 4.03, "b": 12.413, "c": 11.109}, "sites": [["Sr", "8f", 0, 0.1399, 0.0686], ["W", "4c", 0, 0.8437, 0.25], ["O", "4c", 0, 0.3274, 0.25], ["O", "8f", 0, 0.0494, 0.6284], ["O", "8f", 0, 0.2666, 0.6194]]}}, "values": {"formation_energy_eV_per_atom": -2.809, "energy_above_hull_meV_per_atom": 161, "cohesive_energy_eV_per_atom": 6.03, "band_gap_eV": 3.31, "gap_is_direct": false, "least_direct_gap_eV": 3.42, "density_g_per_cm3": 5.45, "volume_Å3_per_atom": 16.71, "magnetic_order": "none", "formation_energy_with_spin_orbit_eV_per_atom": -2.802, "band_gap_with_spin_orbit_eV": 3.25, "least_direct_gap_with_spin_orbit_eV": 3.36, "dimensions_of_bonding": 3, "is_polar": false, "nearest_neighbours_Å": {"W–O": 1.85, "Sr–O": 2.37}, "neighbours": {"Sr": "5 O at 2.37 to 2.57 Å [1 more O at 3.04 Å]", "W": "6 O (2 at 1.85, 2 at 1.96 and 2 at 2.00 Å) [WO₆ octahedron, angles 86 to 94°]", "O1": "2 W at 2.00 Å (168° apart)", "O2": "1 W at 1.85 Å and 2 Sr at 2.44 and 2.45 Å", "O3": "1 W at 1.96 Å and 3 Sr (2 at 2.37 and 1 at 2.57 Å)"}, "shortest_distances_of_other_pairs_Å": {"Sr–W": 3.5, "Sr–Sr": 3.68, "W–W": 3.97}, "lowest_mixture_of_other_formulas": [{"formula": "Sr7W4O19", "space_group": "C2/m", "share_of_atoms": 0.75, "formation_energy_eV_per_atom": -2.95, "structure_is_from": "the Materials Project"}, {"formula": "Sr3WO6", "space_group": "Cc", "share_of_atoms": 0.25, "formation_energy_eV_per_atom": -2.993, "structure_is_from": "the Materials Project"}], "energy_above_that_mixture_meV_per_atom": 152}, "measured": ["Measured on Sr2WO5 (Pna21): band gap 4.0 eV (powder, UV-vis diffuse reflectance)."], "notes_on_the_results": {"notes": ["Through its 5 O, Sr shares edges with 3 Sr and 1 W, and corners with 2 Sr (Sr–O–Sr 114°) and 3 W. Through its 6 O, W shares edges with 2 Sr, and corners with 6 Sr and 2 W (W–O–W 168°).", "The crystal lies 161 meV per atom above another structure of this formula, one from our own calculations in space group C2/m. That structure has a formation energy of −2.970 eV per atom and 13.5 Å³ per atom, and is listed with 16 atoms in its primitive cell. On its own mesh of k-points, that structure's gap is 3.1 eV in r²SCAN.", "Another structure of this formula, one from the Materials Project in space group Pnma, lies 148 meV per atom below the crystal.", "No moments survive from a start with parallel spins.", "The band gap is indirect, from the zone-boundary point k = (0.5, 0.5, 0) to Γ. The least direct gap lies at Γ. Here k is in the reciprocal axes of the conventional cell."]}, "run_times": {"relaxation_and_ground_state": ["The learned potential PET-MAD, first guess at the structure, which DFT may not use (16 atoms): 14 s on 4 vCPUs (AMD EPYC).", "r²SCAN single point, 3 runs (16 atoms): from 9 s (24 k-points) to 21 s (180 k-points) on 4 vCPUs (AMD EPYC), summing to 50 s.", "r²SCAN relaxation (16 atoms, 48 k-points, 7 steps): 17 s on 4 vCPUs (AMD EPYC).", "r²SCAN single point with band energies (16 atoms, 48 k-points, bands at 51 k-points): 8 s on 16 vCPUs (AMD EPYC).", "r²SCAN single point with band energies (16 atoms, 48 k-points, bands at 9 k-points): 19 s on 4 vCPUs (AMD EPYC).", "r²SCAN+SOC single point with band energies (16 atoms, 24 k-points, bands at 10 k-points): 11 s on 16 vCPUs (AMD EPYC).", "Together these used 12 vCPU-minutes."]}}